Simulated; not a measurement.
{"material": "YSb on AlGaAs₂(001)", "family": "semiconductors under one contact", "design": {"semiconductor": "AlGaAs2", "face": "(001)", "contact": "YSb"}, "name": "YSb on AlGaAs₂(001)", "semiconductor": "AlGaAs2", "semiconductor_face": "(001)", "contact": "YSb", "contact_structure": "rock salt", "contact_space_group": "Fm-3m", "spin": "none, so any magnetic order is left out", "terminating_element": null, "segregated_element": null, "method": "Periodic cells of alternating semiconductor and contact, each with two interfaces and its own orientation of the contact, which takes the strain. The learned potential PET-MAD chose each cell's endings and arrangement. Our DFT code then relaxed all but the semiconductor's middle in r²SCAN (PAW, 480 eV). A barrier joins r²SCAN's Fermi level to the bulk's HSE06 band edges through the electrostatic potential in that middle, with spin–orbit coupling in the valence edge. It and the interface energy are means of the cell's two interfaces. The interface energy is against the bulk semiconductor and the strained contact, whose strain energy is the learned potential's, at the chemical potentials given, which are in the middle of any range that is left free, and against the pure element for any added atoms. That with no reservoir has each cell at the potentials that favour it least, of those that the two crystals allow with the difference between the two mixed elements held as given. A relaxation has settled once its forces are under 0.12 eV/Å and the next step promises under 0.03 eV, or once they are under 0.35 eV/Å and two steps have gained under 0.03 eV.", "check_against_measurements": {"summary": "The calculated electron barriers were compared with 84 published values, for cleanly laid metals and a few silicides on 16 semiconductors, and their difference between two semiconductors under one contact was 0.42 eV off (root mean square), or 0.38 eV without two partly finished cases. Diamond, SiC, GaN and ZnO were then set aside, as their barriers had been 0.6 to 1.2 eV off in separate checks of changing the contact, and on the other eleven it was 0.30 eV off, against 0.58 eV for predicting none, with barriers that were 0.16 eV too low on average, and nearly 0.4 eV on ZnS, ZnTe and CdTe. The difference between two contacts on one III–V crystal was worse than predicting none, and so was that between two nitrides or other such compounds on Si or Ge. On Ge, counting a later comparison, six of the seven contacts that were calculated under 0.35 eV measure 0.49 to 0.60. The ordered alloys, InAs, GaSb, AlSb, AlP, BP, BAs, BeTe, CdSe, the polar faces of CdS, compound contacts on any of these but Si and Ge, hole barriers, interface energies and the effect of changing the face are unchecked.", "properties": {"electron barrier": {"bar": "missed, with an error in a change of 0.42 eV, against a bar of 0.40 and 1.50 for predicting no change, once two partly finished cases are counted", "least_change_taken_as_resolved": "0.45 eV"}}, "failed": {"a barrier's change between two contacts on one III–V crystal": "an error in a change of 0.22 eV, against a bar of 0.40 and 0.17 for predicting no change", "a barrier's change between two nitrides or other such compounds on Si or Ge": "an error in a change of 0.36 eV, against a bar of 0.40 and 0.26 for predicting no change"}}, "notes": ["with one cell, the barrier is that of the arrangement found, and another search could give a different one", "arsenic's chemical potential is against its layers as r²SCAN relaxed them, which lie much further apart than in grey arsenic", "every interface is clean and at 0 K; the search lets the outer 3 to 4 Å of each crystal mix, which for a reactive metal can take up most or all of the contact, as that may be only 11 Å thick", "the search is short and can miss the lowest arrangement, and the barriers have no image lowering or band bending", "the k-mesh is shifted to leave out the zone's centre, so states at a band's very edge aren't sampled; a negative barrier means that the Fermi level lies in the band, and its size is rough", "VASP supplied the band edges' small steps from the k-mesh to the true extrema, and the spin–orbit shift", "the two mixed elements' chemical potentials differ as the energies of formation of AlAs and GaAs do, or as nearly as the contact allows", "AlGaAs₂ is an ordered crystal, which stands for the alloy with equal parts", "a parent compound's calculated gap is 0.2 to 0.4 eV too narrow, so this crystal's is probably narrower than the real alloy's"], "caution": "Some of these results are doubtful; see the notes after them.", "electron_barrier_eV": 0.85, "hole_barrier_eV": 0.89, "hse06_band_gap_eV": 1.74, "interface_energy_J_per_m2": 0.49, "interface_energy_with_no_reservoir_J_per_m2": 1.55, "values_are": "means over the cells", "cells_without_a_result": 0, "barrier_standard_error_eV": 0.46, "barrier_standard_error_is": "from the difference between a cell's two interfaces", "chemical_potentials_against_the_elements_eV": {"Al": -0.79, "Ga": -0.45, "As": -0.45, "Y": -1.42, "Sb": -1.42}, "cells": [{"contact_face": "(100)", "contact_strains_percent": [2.2, 2.2], "area_angstrom2": 80.6, "formula": "Al20As44Ga19Sb13Y19", "electron_barrier_eV": 0.85, "hole_barrier_eV": 0.89, "interface_energy_J_per_m2": 0.49, "rough_electron_barriers_at_the_semiconductors_upper_and_lower_faces_from_the_field_in_its_middle_eV": [1.31, 0.39], "k_mesh": [4, 4, 1], "largest_force_eV_per_angstrom": 0.063, "relaxation_settled": true, "thickest_mixed_layer_angstrom": 0.7, "contact_atoms": 32, "contact_atoms_over_3.6_angstrom_from_the_semiconductors": 20, "structure_from_the_learned_potential": {"lattice_angstrom": [[4.015, 8.029, 0.0], [-8.029, 4.015, 0.0], [2.149, -2.531, 36.162]], "species": ["Y", "Y", "Sb", "Y", "As", "As", "As", "As", "As", "Al", "Al", "Al", "Al", "Al", "As", "As", "As", "As", "As", "Ga", "Ga", "Ga", "Ga", "Ga", "As", "As", "As", "As", "As", "Al", "Al", "Al", "Al", "Al", "As", "As", "As", "As", "As", "Ga", "Ga", "Ga", "Ga", "Ga", "As", "As", "As", "As", "As", "Al", "Al", "Al", "Al", "Al", "As", "As", "As", "As", "As", "Ga", "Ga", "Ga", "Ga", "Ga", "As", "As", "As", "As", "As", "Al", "Al", "Al", "Al", "Al", "As", "As", "As", "As", "As", "Ga", "Ga", "Ga", "Ga", "Y", "Y", "Y", "Y", "As", "As", "As", "As", "Y", "Y", "Y", "Y", "Sb", "Sb", "Sb", "Sb", "Y", "Y", "Y", "Y", "Sb", "Sb", "Sb", "Sb", "Y", "Y", "Y", "Y", "Sb", "Sb", "Sb", "Sb"], "cartesian_positions_angstrom": [[-3.978, 2.137, -12.514], [-4.184, 10.112, -12.383], [-3.96, 6.993, -12.412], [0.083, 2.028, -12.268], [-6.051, 3.922, -11.592], [1.961, 8.183, -11.554], [-1.925, 3.89, -11.476], [1.863, 4.098, -11.364], [-1.815, 8.172, -11.351], [-2.007, 5.968, -10.11], [-5.847, 5.995, -9.95], [1.868, 6.202, -9.902], [-1.976, 2.066, -9.837], [-2.079, 10.112, -9.832], [0.094, 1.97, -8.548], [-4.115, 10.079, -8.523], [-3.91, 5.998, -8.535], [-4.032, 2.017, -8.498], [-0.092, 6.03, -8.536], [-4.03, 8.025, -7.118], [0.032, 4.004, -7.126], [-0.031, 8.023, -7.08], [0.001, 0.018, -7.058], [-3.988, 4.02, -7.062], [-6.009, 4.014, -5.667], [2.013, 4.012, -5.685], [1.99, 8.034, -5.674], [-1.97, 4.01, -5.682], [-2.033, 8.034, -5.679], [-2.007, 10.037, -4.256], [-6.022, 6.022, -4.256], [2.007, 6.022, -4.256], [-2.007, 2.007, -4.256], [-2.007, 6.022, -4.256], [0.0, 10.037, -2.844], [-4.015, 6.022, -2.844], [-4.015, 10.037, -2.844], [0.0, 2.007, -2.844], [0.0, 6.022, -2.844], [-4.015, 4.015, -1.422], [-4.015, 8.029, -1.422], [0.0, 0.0, -1.422], [0.0, 4.015, -1.422], [0.0, 8.029, -1.422], [-6.022, 4.015, 0.0], [2.007, 4.015, 0.0], [2.007, 8.029, 0.0], [-2.007, 4.015, 0.0], [-2.007, 8.029, 0.0], [-2.007, 10.037, 1.411], [-6.022, 6.022, 1.411], [2.007, 6.022, 1.411], [-2.007, 2.007, 1.411], [-2.007, 6.022, 1.411], [0.0, 10.037, 2.822], [-4.015, 6.022, 2.822], [-4.015, 10.037, 2.822], [0.0, 2.007, 2.822], [0.0, 6.022, 2.822], [-4.015, 4.015, 4.245], [-4.015, 8.029, 4.245], [0.0, 0.0, 4.245], [0.0, 4.015, 4.245], [0.0, 8.029, 4.245], [-6.037, 4.057, 5.683], [1.974, 3.96, 5.65], [2.017, 7.994, 5.664], [-1.992, 4.032, 5.696], [-1.978, 8.015, 5.663], [-2.002, 1.976, 7.072], [-2.066, 10.058, 7.021], [2.1, 5.948, 7.038], [-5.986, 6.033, 7.167], [-1.973, 6.042, 7.178], [-4.082, 2.022, 8.443], [-0.033, 1.888, 8.605], [-3.998, 9.641, 8.49], [0.192, 6.205, 8.622], [-3.999, 6.362, 8.585], [-0.822, 4.116, 9.305], [-3.232, 4.175, 9.175], [3.254, 7.615, 9.591], [-0.961, 8.221, 9.872], [-3.571, 7.808, 11.143], [-0.773, 1.729, 11.721], [1.276, 6.239, 11.514], [-5.0, 3.684, 11.77], [-2.062, 4.524, 11.57], [-6.036, 6.603, 11.772], [-3.782, 10.797, 11.832], [0.395, 8.89, 11.894], [-5.91, 6.767, 14.577], [-1.908, 4.756, 14.493], [-3.929, 10.749, 14.631], [0.095, 8.722, 14.634], [-0.897, 1.75, 14.777], [-4.91, 3.735, 14.749], [1.086, 5.747, 14.614], [-2.92, 7.746, 14.49], [-4.908, 3.768, 17.782], [-0.922, 1.706, 17.808], [-2.915, 7.708, 17.625], [1.104, 5.776, 17.742], [-3.901, 10.745, 17.669], [0.07, 8.765, 17.714], [-5.942, 6.768, 17.769], [-1.892, 4.734, 17.644], [0.094, 8.838, 20.662], [-3.892, 10.677, 20.59], [-1.849, 4.731, 20.668], [-5.977, 6.772, 20.753], [-2.902, 7.713, 20.836], [1.154, 5.824, 20.996], [-4.949, 3.791, 20.944], [-0.931, 1.626, 21.005]]}, "structure_relaxed_in_r2scan": {"lattice_angstrom": [[4.015, 8.029, 0.0], [-8.029, 4.015, 0.0], [2.147, -2.557, 36.168]], "species": ["Y", "Y", "Sb", "Y", "As", "As", "As", "As", "As", "Al", "Al", "Al", "Al", "Al", "As", "As", "As", "As", "As", "Ga", "Ga", "Ga", "Ga", "Ga", "As", "As", "As", "As", "As", "Al", "Al", "Al", "Al", "Al", "As", "As", "As", "As", "As", "Ga", "Ga", "Ga", "Ga", "Ga", "As", "As", "As", "As", "As", "Al", "Al", "Al", "Al", "Al", "As", "As", "As", "As", "As", "Ga", "Ga", "Ga", "Ga", "Ga", "As", "As", "As", "As", "As", "Al", "Al", "Al", "Al", "Al", "As", "As", "As", "As", "As", "Ga", "Ga", "Ga", "Ga", "Y", "Y", "Y", "Y", "As", "As", "As", "As", "Y", "Y", "Y", "Y", "Sb", "Sb", "Sb", "Sb", "Y", "Y", "Y", "Y", "Sb", "Sb", "Sb", "Sb", "Y", "Y", "Y", "Y", "Sb", "Sb", "Sb", "Sb"], "cartesian_positions_angstrom": [[-3.971, 2.141, -12.552], [-4.165, 10.097, -12.38], [-3.985, 6.982, -12.398], [0.058, 2.044, -12.282], [-6.068, 3.913, -11.585], [1.972, 8.178, -11.54], [-1.949, 3.892, -11.424], [1.851, 4.098, -11.332], [-1.82, 8.153, -11.32], [-2.006, 5.969, -10.087], [-5.863, 5.997, -9.97], [1.895, 6.192, -9.908], [-1.985, 2.04, -9.833], [-2.076, 10.106, -9.838], [0.091, 1.968, -8.542], [-4.102, 10.074, -8.506], [-3.929, 5.994, -8.535], [-4.034, 2.011, -8.488], [-0.076, 6.03, -8.536], [-4.033, 8.015, -7.12], [0.033, 4.001, -7.132], [-0.034, 8.019, -7.084], [-0.0, 0.017, -7.062], [-3.992, 4.02, -7.068], [-6.012, 4.013, -5.668], [2.01, 4.012, -5.683], [1.99, 8.034, -5.676], [-1.972, 4.011, -5.684], [-2.035, 8.032, -5.679], [-2.007, 10.037, -4.256], [-6.022, 6.022, -4.256], [2.007, 6.022, -4.256], [-2.007, 2.007, -4.256], [-2.007, 6.022, -4.256], [0.0, 10.037, -2.844], [-4.015, 6.022, -2.844], [-4.015, 10.037, -2.844], [0.0, 2.007, -2.844], [0.0, 6.022, -2.844], [-4.015, 4.015, -1.422], [-4.015, 8.029, -1.422], [0.0, 0.0, -1.422], [0.0, 4.015, -1.422], [0.0, 8.029, -1.422], [-6.022, 4.015, 0.0], [2.007, 4.015, 0.0], [2.007, 8.029, 0.0], [-2.007, 4.015, 0.0], [-2.007, 8.029, 0.0], [-2.007, 10.037, 1.411], [-6.022, 6.022, 1.411], [2.007, 6.022, 1.411], [-2.007, 2.007, 1.411], [-2.007, 6.022, 1.411], [0.0, 10.037, 2.822], [-4.015, 6.022, 2.822], [-4.015, 10.037, 2.822], [0.0, 2.007, 2.822], [0.0, 6.022, 2.822], [-4.015, 4.015, 4.245], [-4.015, 8.029, 4.245], [0.0, 0.0, 4.245], [0.0, 4.015, 4.245], [0.0, 8.029, 4.245], [-6.037, 4.069, 5.667], [1.975, 3.962, 5.648], [2.013, 7.995, 5.647], [-1.995, 4.036, 5.697], [-1.988, 8.036, 5.655], [-2.01, 1.967, 7.078], [-2.069, 10.084, 7.031], [2.087, 5.957, 7.035], [-5.988, 6.032, 7.169], [-1.997, 6.066, 7.172], [-4.079, 1.994, 8.426], [-0.03, 1.874, 8.599], [-4.011, 9.663, 8.464], [0.168, 6.211, 8.589], [-4.018, 6.319, 8.588], [-0.825, 4.112, 9.301], [-3.223, 4.147, 9.175], [3.336, 7.637, 9.602], [-0.969, 8.201, 9.875], [-3.566, 7.82, 11.129], [-0.757, 1.745, 11.728], [1.258, 6.192, 11.49], [-5.009, 3.724, 11.736], [-2.044, 4.502, 11.58], [-6.016, 6.606, 11.763], [-3.761, 10.81, 11.824], [0.452, 8.86, 11.857], [-5.913, 6.767, 14.563], [-1.897, 4.772, 14.495], [-3.92, 10.772, 14.616], [0.128, 8.752, 14.603], [-0.884, 1.764, 14.77], [-4.888, 3.745, 14.723], [1.104, 5.758, 14.601], [-2.915, 7.761, 14.487], [-4.926, 3.753, 17.734], [-0.904, 1.719, 17.774], [-2.903, 7.738, 17.603], [1.094, 5.769, 17.693], [-3.899, 10.751, 17.684], [0.082, 8.764, 17.718], [-5.92, 6.769, 17.779], [-1.903, 4.743, 17.66], [0.097, 8.817, 20.672], [-3.901, 10.687, 20.614], [-1.872, 4.714, 20.664], [-5.965, 6.783, 20.759], [-2.896, 7.719, 20.858], [1.135, 5.821, 20.984], [-4.948, 3.771, 20.942], [-0.927, 1.642, 21.002]]}}], "notes_on_the_results": {"notes": ["in cell 1 the two interfaces together are rich in the semiconductor's anions, as the search could choose among a face's endings and add atoms; a real contact with fewer to draw on could have another barrier", "the search could add or remove atoms at the chemical potentials given, as if from a reservoir, and the interface energy includes what that gained; had the two crystals been their only source, with pure elements left over or the alloy's proportions shifted, the same cells would give 1.55 J/m², or less if those elements reacted in turn", "along (001) this ordered alloy is a stack of pure planes, and the search tried only three of each face's four endings, so which parent compound's layer meets the contact, and a surplus of up to a plane, may come from that limit or from only a slight preference"]}, "run_times": ["structure search with the learned potential PET-MAD (115 atoms): 500 s on 16 vCPUs (AMD EPYC).", "r²SCAN relaxation in our DFT code (115 atoms): 133 s on 16 vCPUs (AMD EPYC).", "r²SCAN single point in our DFT code (115 atoms): 976 s on 16 vCPUs (AMD EPYC)."]}